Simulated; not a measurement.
{"formula": "Tl2MgPu3O12", "space_group": "P-1", "property": "relaxed structure and formation energy", "method": {"name": "r²SCAN+U (U = 1 eV on Pu)", "program": "dft", "known_error": "On 18 oxides and halides of Np and Pu in our tests, each left out of the fit of its elements' energies, it missed measured formation enthalpies by 0.04 eV per atom on average, but, partly against estimated enthalpies, it put some halides 0.05 to 0.27 too low."}, "notes": ["A learned potential took the relaxation's first steps, and DFT finished it. No distortion of lower symmetry was looked for, except any that an order of spins or orbitals brings, so the crystal may be unstable against one.", "The values with spin–orbit coupling rest on a further run, with no atom moved and the spins started along c. All the others leave it out.", "The hull is built from a list of measured and predicted phases of these elements, in the same method. Most of those were relaxed by a learned potential and then loosely by DFT, which in a few left the potential's cell as it was.", "The energies of the metals with a U, and of O₂, F₂ and Cl₂, each have a shift that is fitted to measured formation enthalpies.", "The density takes Pu's mass number as 244.", "A label such as Pu1 counts that element's sites, in the structure's order.", "The formation energy is relative to hcp Tl, hcp Mg, Pu's fitted energy and O₂'s fitted energy.", "Our list of phases has no other structure of this formula, so none was compared.", "The moments on plutonium are the spins alone, without the orbital moment, which opposes the spin and is usually as large or larger. The real moments on plutonium, and their order, may be quite different, or they may vanish.", "Plutonium has no stable isotope, so this crystal is radioactive.", "The formation energy isn't corrected for spin–orbit coupling.", "In our tests on NpO₂ and PuO₂, the gap in r²SCAN+U was 0.9 to 1.4 eV too narrow (against the measured gaps in McCleskey et al., J. Appl. Phys. 113, 013515, 2013).", "With spin–orbit coupling a gap in r²SCAN+U is usually too narrow, so it needn't be nearer the real one than the gap without.", "r²SCAN+U can choose the wrong magnetic order, or give one to a crystal that really has none.", "With a U, an order of the f orbitals can distort a crystal far more than it really does."], "caution": "Some of these results are doubtful; see the notes after them.", "structure": {"cell": {"a": 7.292, "b": 7.367, "c": 7.418, "alpha": 64.63, "beta": 64.71, "gamma": 65}, "sites": [["Tl", "2i", 0.4891, 0.3632, 0.3028], ["Mg", "1a", 0, 0, 0], ["Pu", "1b", 0, 0, 0.5], ["Pu", "1c", 0, 0.5, 0], ["Pu", "1d", 0.5, 0, 0], ["O", "2i", 0.0521, 0.0614, 0.6849], ["O", "2i", 0.0679, 0.6599, 0.7038], ["O", "2i", 0.0685, 0.6858, 0.0501], ["O", "2i", 0.2995, 0.9329, 0.3498], ["O", "2i", 0.3194, 0.947, 0.9275], ["O", "2i", 0.3412, 0.32, 0.9378]], "relaxed_in": "r²SCAN+U (U = 1 eV on Pu)", "before_relaxation": {"source": "a calculated one from the Alexandria database", "space_group": "R-3m", "cell": {"a": 7.861, "c": 17.701}, "sites": [["Tl", "6c", 0, 0, 0.3879], ["Mg", "3a", 0, 0, 0], ["Pu", "9d", 0.5, 0, 0.5], ["O", "18h", 0.1269, 0.8731, 0.9344], ["O", "18h", 0.1309, 0.8691, 0.1918]]}}, "values": {"formation_energy_eV_per_atom": -2.187, "energy_above_hull_meV_per_atom": 200, "band_gap_eV": 1.33, "gap_is_direct": false, "least_direct_gap_eV": 1.35, "density_g_per_cm3": 7.24, "volume_Å3_per_atom": 17.29, "magnetic_order": "ferrimagnetic", "kind_of_order_is_decided_in_this_method": false, "net_moment_μB_per_formula_unit": 2.0, "band_gap_with_spin_orbit_eV": 1.04, "dimensions_of_bonding": 3, "is_polar": false, "nearest_neighbours_Å": {"Pu–O": 1.83, "Mg–O": 2.05, "Tl–O": 2.67}, "neighbours": {"Tl": "5 O at 2.67 to 3.16 Å [2 more O at 3.48 to 3.49 Å]", "Mg": "6 O (4 at 2.05 and 2 at 2.07 Å) [MgO₆ octahedron, angles 87 to 93°]", "Pu1 and Pu2": "6 O (4 at 1.83 to 1.95 and 2 at 2.22 to 2.27 Å) [PuO₆ octahedron, uneven bonds, angles 86 to 94°]", "Pu3": "6 O (2 at 1.84, 2 at 2.08 and 2 at 2.32 Å, the nearest two 180° apart) [PuO₆ octahedron, uneven bonds, angles 87 to 93°]", "O1": "1 Pu at 1.83 Å and 1 Mg at 2.07 Å", "O2 and O4": "2 Pu (1 at 1.93 to 1.95 and 1 at 2.27 to 2.32 Å) (135 to 139° apart) and 1 Tl at 3.08 to 3.14 Å", "O3 and O5": "1 Pu at 1.84 to 1.85 Å, 1 Mg at 2.05 Å and 1 Tl at 2.95 to 3.16 Å", "O6": "2 Pu at 2.08 and 2.22 Å (133° apart) and 1 Tl at 2.67 Å"}, "shortest_distances_of_other_pairs_Å": {"Mg–Pu": 3.65, "Tl–Pu": 3.75, "Pu–Pu": 3.94, "Tl–Mg": 3.96}, "lowest_mixture_of_other_formulas": [{"formula": "PuO2", "space_group": "Fm-3m", "share_of_atoms": 0.5, "formation_energy_eV_per_atom": -3.613, "structure_is_from": "the Materials Project"}, {"formula": "Tl2O3", "space_group": "Ia-3", "share_of_atoms": 0.278, "formation_energy_eV_per_atom": -0.872, "structure_is_from": "the Materials Project"}, {"formula": "MgO", "space_group": "Fm-3m", "share_of_atoms": 0.111, "formation_energy_eV_per_atom": -3.047, "structure_is_from": "the Materials Project"}, {"formula": "O2", "share_of_atoms": 0.111}], "energy_above_that_mixture_meV_per_atom": 200}, "notes_on_the_results": {"notes": ["The crystal's relaxation moved far from the starting structure.", "The crystal's relaxation began in space group R-3m with 18 atoms in the primitive cell, and didn't keep that symmetry.", "Through its 5 O, Tl shares a face with 1 Pu, edges with 1 Mg and 1 Pu, and corners with 3 Pu. Through its 6 O, Mg shares edges with 2 Tl, and corners with 6 Pu. Through its 6 O, Pu1 shares edges with 2 Tl, and corners with 2 Mg and 4 Pu (Pu–O–Pu 135 to 139°). Through its 6 O, Pu2 shares faces with 2 Tl, and corners with 2 Mg and 4 Pu (Pu–O–Pu 133 to 139°). Through its 6 O, Pu3 shares corners with 6 Tl, 2 Mg and 4 Pu (Pu–O–Pu 133 to 135°).", "The magnetic order is undecided, since the lowest states are too close to rank with confidence.", "Occupations of the f shells' natural orbitals, out of 1 for each spin, with U = 1 eV on Pu: Pu3, majority 0.99, 0.98, 0.61, 0.39, 0.27, 0.19, 0.17 and minority 0.48, 0.27, 0.20, 0.14 × 2, 0.07, 0.00; Pu2, majority 0.99, 0.60, 0.53, 0.35, 0.25, 0.24, 0.21 and minority 0.51, 0.38, 0.24, 0.22, 0.21, 0.18, 0.00; Pu1, majority 0.99, 0.61, 0.54, 0.29, 0.25, 0.24, 0.19 and minority 0.54, 0.42, 0.25, 0.23, 0.21, 0.19, 0.00. These 5f orbitals are found without spin–orbit coupling, which would mix them, so the real states are combinations of them.", "The electrons with a U may settle in several states, and this is the lowest that a search found in this cell. The orbitals with a U have less symmetry than the starting structure, and the atoms were free to follow.", "The band gap is indirect, from the zone-boundary point k = (0.5, 0, 0.5) to the zone-boundary point k = (0.5, 0, 0). Both edges of the gap belong to the majority spin. The least direct gap within one spin lies at the zone-boundary point k = (0.5, 0, 0). Here k is in the reciprocal axes of the conventional cell."]}, "run_times": {"relaxation_and_ground_state": ["The learned potential PET-OMat, first guess at the structure, which DFT may not use (18 atoms): 9 s on 4 vCPUs (AMD EPYC).", "r²SCAN+U single point, 9 runs (18 atoms): from 30 s to 6.2 min (both of those: 3×3×3 k-mesh, spin-polarised) on 4 vCPUs (Intel Xeon), summing to 27 min.", "r²SCAN+U single point, 36 runs: from 27 s (18 atoms, 3×3×3 k-mesh, spin-polarised) to 6.3 min (18 atoms, 144 k-points, spin-polarised) on 16 vCPUs (Intel Xeon), summing to 59 min.", "r²SCAN+U search for the lowest filling of the orbitals, 3 runs (18 atoms, spin-polarised, light settings): from 56 s to 7.4 min (both of those: 12 k-points) on 4 vCPUs (Intel Xeon), summing to 9.8 min.", "r²SCAN+U relaxation, 2 runs (18 atoms, 4×4×4 k-mesh, spin-polarised): 7.4 min (9 steps) and 24 min (26 steps) on 16 vCPUs (Intel Xeon).", "r²SCAN+U single point with band energies, 4 runs (18 atoms, spin-polarised): from 39 s (3×3×3 k-mesh, bands at 17 k-points) to 4.9 min (144 k-points, bands at 62 k-points) on 16 vCPUs (Intel Xeon), summing to 8.9 min.", "r²SCAN+U+SOC single point with band energies, 2 runs (18 atoms, 3×3×3 k-mesh): 4.3 min (bands at 17 k-points) and 22 min (with a search for the band edges over many further k-points) on 16 vCPUs (Intel Xeon).", "Together these used 36 vCPU-hours."]}}